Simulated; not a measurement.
{"formula": "SrZnSb", "space_group": "C2/m", "property": "infrared spectrum", "method": {"name": "r²SCAN+rVV10, from the harmonic vibrations at Γ and the Born charges, with the response to a field in r²SCAN", "program": "dft", "known_error": "In our tests of r²SCAN on 200 measured infrared and Raman lines of 41 crystals, half of the frequencies were within 1.6% and nine in ten within 7%, soft ones worst, but no intensity was compared with a measurement."}, "notes": ["By symmetry, the optical modes are 6Ag + 3Bg, seen in Raman spectra alone; and 2Au + 4Bu, seen in infrared spectra alone.", "Only a few kinds of bond are examined in naming a mode's motion, so it may also stretch others.", "The lines are at their harmonic, transverse frequencies. Stability away from Γ wasn't calculated. Intensities are areas, averaged over directions and for a mole of the formula as it's written. A relative one has the largest as 100, and is null where symmetry forbids the line. Brackets give the direction of the field that is absorbed. Only the main shares of the kinetic energy are given.", "The values leave out spin–orbit coupling.", "The remaining notes are on the crystal's structure and ground state.", "Without spin–orbit coupling, a narrow gap in r²SCAN+rVV10 of a compound of Sb, Te, Hg or Tl can be too wide as well as too narrow."], "values": {"infrared_active_lines": 6, "strongest_line_cm-1": 156, "its_intensity_km_per_mol": 180, "total_intensity_km_per_mol": 541, "highest_polar_longitudinal_frequency_cm-1": 180, "lines": [{"frequency_cm-1": 75, "symmetry": "Ag", "relative_intensity": null, "raman_active": true, "kinetic_energy": "Sr 47%, Sb 42%"}, {"frequency_cm-1": 82, "symmetry": "Bg", "relative_intensity": null, "raman_active": true, "kinetic_energy": "Sr 54%, Sb 44%"}, {"frequency_cm-1": 83, "symmetry": "Ag", "relative_intensity": null, "raman_active": true, "kinetic_energy": "Sb 51%, Sr 36%"}, {"frequency_cm-1": 86, "symmetry": "Bu (⊥ b)", "relative_intensity": 24, "raman_active": false, "kinetic_energy": "Zn 74%, Sb 19%", "motion": "stretches Zn–Sb"}, {"frequency_cm-1": 105, "symmetry": "Bg", "relative_intensity": null, "raman_active": true, "kinetic_energy": "Zn 44%, Sr 33%, Sb 23%"}, {"frequency_cm-1": 108, "symmetry": "Ag", "relative_intensity": null, "raman_active": true, "kinetic_energy": "Zn 78%, Sb 20%"}, {"frequency_cm-1": 113, "symmetry": "Bu (⊥ b)", "relative_intensity": 54, "raman_active": false, "kinetic_energy": "Sr 67%, Sb 28%"}, {"frequency_cm-1": 117, "symmetry": "Au (∥ b)", "relative_intensity": 56, "raman_active": false, "kinetic_energy": "Sr 66%, Sb 30%"}, {"frequency_cm-1": 129, "symmetry": "Bu (⊥ b)", "relative_intensity": 5, "raman_active": false, "kinetic_energy": "Zn 71%, Sb 17%", "motion": "stretches Zn–Sb"}, {"frequency_cm-1": 130, "symmetry": "Ag", "relative_intensity": null, "raman_active": true, "kinetic_energy": "Sr 62%, Sb 35%"}, {"frequency_cm-1": 147, "symmetry": "Au (∥ b)", "relative_intensity": 63, "raman_active": false, "kinetic_energy": "Zn 73%, Sb 25%", "motion": "stretches Zn–Sb"}, {"frequency_cm-1": 156, "symmetry": "Bu (⊥ b)", "relative_intensity": 100, "raman_active": false, "kinetic_energy": "Sr 50%, Sb 48%"}, {"frequency_cm-1": 158, "symmetry": "Bg", "relative_intensity": null, "raman_active": true, "kinetic_energy": "Zn 54%, Sb 33%", "motion": "stretches Zn–Sb"}, {"frequency_cm-1": 160, "symmetry": "Ag", "relative_intensity": null, "raman_active": true, "kinetic_energy": "Sr 50%, Sb 47%"}, {"frequency_cm-1": 186, "symmetry": "Ag", "relative_intensity": null, "raman_active": true, "kinetic_energy": "Zn 92%", "motion": "stretches Zn–Sb"}]}, "structure": {"cell": {"a": 11.036, "b": 4.645, "c": 6.903, "beta": 99.2}, "sites": [["Sr", "4i", 0.122, 0, 0.2694], ["Zn", "4i", 0.3976, 0, 0.0644], ["Sb", "4i", 0.1731, 0, 0.7631]], "relaxed_in": "r²SCAN+rVV10", "starting_structure": "a calculated one from the Alexandria database"}, "ground_state": {"method": "r²SCAN+rVV10", "program": "dft", "energy_above_hull_meV_per_atom": 90, "magnetic_order": "none"}, "notes_on_the_results": {"notes": ["The Born charges, as means over directions and each element's atoms, are 2.16 for Sr, 1.27 for Zn and −3.43 for Sb. A line's dipole needn't follow from the mean Born charges, since their principal values run from 0.32 to 1.85 for Zn and from −3.92 to −2.52 for Sb."]}, "run_times": {"this_property": ["r²SCAN+rVV10 finite-difference Γ-point phonons with their ground state (6 atoms, 240 k-points): 48 s on 16 vCPUs (AMD EPYC).", "r²SCAN DFPT permittivity and Born charges with their ground state (6 atoms, 240 k-points, further k-points of its own for the field's response): 57 s on 16 vCPUs (AMD EPYC).", "Together these used 28 vCPU-minutes."]}}